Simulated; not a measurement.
{"formula": "KLi4Pd3F12", "space_group": "Im-3", "property": "orbital make-up of the electronic states", "method": {"name": "r²SCAN, with Löwdin's projections of the states", "program": "our DFT code", "known_error": "In our tests on 61 crystals, our DFT code and VASP agreed within 0.05 eV on a centre and 1 point on a share nine times in ten, but another choice of orbitals often changes a share by 10 to 60% of itself, and typically moves a centre by 0.1 eV, or by 0.3 for an early metal's d and 0.7 for a metal's p."}, "notes": ["Our DFT code projects the states on free atoms' orbitals, made orthogonal by Löwdin's method, and our own script averages over energy, so counts and shares are approximate.", "A shell's centre is the mean energy of the middle 80% of its filled states, over all its element's atoms, and its marks are the means around their 10% and 90% points. Its count includes its share of the bonds, so a formally empty shell has one too.", "What a shell has below the lowest energy that is counted, as in the 2s bands of N, O and F, is left out, so its count can be short.", "Energies are from the Fermi level, and states are counted down to −12 eV, or −17 for K 3p. A shell may have gaps between its marks, so its centre is a mean and needn't be a level. Weight in a distant band can pull a mark far out, and the centre too.", "Densities of states are of both spins, and are converged to about 5%, except beside narrow peaks and in dips. Those at the Fermi level are averaged over about 0.1 eV, so beside a steep edge they take in its tail.", "The empty d shell of K isn't projected on, though those of Ca, Sr and Ba are. So the other atoms' figures take in part of that weight, and can read up to about a fifth higher than they would beside one of those three.", "The rest of the states lies in shells that aren't named, such as most elements' outer s, or in no orbital, as between the atoms. Most metals' empty p shells aren't projected on, so their neighbours' counts and shares take in part of that weight.", "The remaining notes are on the crystal's structure and ground state.", "Without a U, r²SCAN can turn an insulating oxide or halide with moments into a metal.", "r²SCAN can give a metal moments that are too large, or that the real one lacks, and can choose the wrong order."], "caution": "The crystal's structure or ground state is in some doubt; see the notes after the results.", "structure": {"cell": {"a": 7.616}, "sites": [["K", "2a", 0, 0, 0], ["Li", "8c", 0.25, 0.25, 0.25], ["Pd", "6b", 0, 0.5, 0.5], ["F", "24g", 0, 0.1792, 0.3124]], "relaxed_in": "r²SCAN", "starting_structure": "a calculated one from the Alexandria database"}, "values": {"filled_shells": {"K 3p": {"electrons_per_atom": 6.0, "centre_eV": -11.33, "lower_mark_eV": -11.3, "upper_mark_eV": -11.3}, "Pd 4d": {"electrons_per_atom": 8.3, "centre_eV": -1.9, "lower_mark_eV": -5.7, "upper_mark_eV": -0.5}, "F 2p": {"electrons_per_atom": 5.7, "centre_eV": -4.2, "lower_mark_eV": -5.8, "upper_mark_eV": -2.4}}, "states_at_the_fermi_level_per_eV_per_atom": 0.59, "mean_states_per_eV_per_atom_in_ranges_from_the_fermi_level": {"−1.5 to 0 eV": 0.77, "−0.3 to 0 eV": 0.33, "0 to 0.3 eV": 0.17, "0 to 1.5 eV": 0.034}, "shares_at_the_fermi_level_percent": {"Pd 4d": 75, "F 2p": 19, "the rest": 6}, "states_at_the_fermi_level_per_eV_per_atom_of_its_element": {"Pd 4d": 2.96, "F 2p": 0.19}}, "ground_state": {"method": "r²SCAN", "program": "our DFT code", "energy_above_hull_meV_per_atom": 7, "magnetic_order": "ferromagnetic", "kind_of_order_is_decided_in_this_method": false}, "notes_on_the_results": {"notes": ["Within 1.5 eV of the Fermi level the density of states, per eV and atom and averaged over about 0.1 eV, is highest (2.80) at −0.95 eV. It stays above half of that from −1.08 to −0.78 eV. Within 1.5 eV of the Fermi level it is lowest (0.000) at +1.00 eV.", "The remaining notes are on the crystal's structure and ground state.", "The magnetic order is undecided, since the lowest states are too close to rank with confidence.", "The ground state's Fermi level lies less than 0.1 eV above a gap of about 0.3 eV, with 2 electrons between them for every 20 atoms, and about 0.2 eV below a gap of about 1.6 eV, with 1 hole between them for every 20 atoms. A functional without exact exchange, or a high symmetry, can spread out a carrier that the real crystal traps."]}, "run_times": {"this_property": ["Our DFT code, r²SCAN single point with density of states (20 atoms, 7×7×7 k-mesh, 12×12×12 k-mesh for the density of states, spin-polarised): 31 s on 16 vCPUs (Intel Xeon)."]}}